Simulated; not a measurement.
{"formula": "NiZrF6", "space_group": "R-3", "property": "effective masses", "method": {"name": "r²SCAN+U without spin–orbit coupling or phonons, as the bare bands' conductivity masses, averaged over each edge's carriers at 300 K", "program": "The DFT code and BoltzTraP2 26.3.1"}, "notes": ["A carrier's mass is the harmonic mean over directions.", "The distance to the next band is the least at one k-point, among the states within 0.1 eV of the edge.", "The masses are averaged over magnetic domains.", "The moments are held in their order, which a real crystal may have lost at 300 K. Another order, even of nearly the same energy, can halve or double a heavy mass.", "These masses can depend strongly on the U, and with the same U two codes differed by a quarter in one of our tests. Real carriers in such a crystal may hop as small polarons, which are left out.", "The remaining notes are on the crystal's structure and ground state.", "In our tests on five chlorides and bromides, the gap in r²SCAN with a U was up to 1.5 eV too narrow. We have tested no fluoride, whose gap may be several eV too narrow.", "r²SCAN+U can choose the wrong magnetic order, or give one to a crystal that really has none."], "caution": "Some of these results are doubtful; see the notes after them.", "values": {"electron_mass_mₑ": 30, "electron_masses_by_direction_mₑ": {"in the ab plane": 33, "along c": 26}, "electron_density_of_states_mass_mₑ": 30, "effective_density_of_conduction_states_at_300_K_per_cm3": 4.2e+21, "distance_to_the_next_conduction_band_of_its_spin_eV": 0.0, "hole_mass_mₑ": 18, "hole_masses_by_direction_mₑ": {"in the ab plane": 23, "along c": 12}, "hole_density_of_states_mass_mₑ": 24, "effective_density_of_valence_states_at_300_K_per_cm3": 3e+21, "distance_to_the_next_valence_band_of_its_spin_eV": 0.0}, "structure": {"cell": {"a": 5.345, "c": 13.961}, "sites": [["Ni", "3a", 0, 0, 0], ["Zr", "3b", 0, 0, 0.5], ["F", "18f", 0.0022, 0.4003, 0.7499]], "relaxed_in": "r²SCAN+U (U = 2.4 eV on Ni)", "starting_structure": "a guess, made by putting other elements into another crystal's structure, and relaxing or resizing it with learned potentials"}, "ground_state": {"method": "r²SCAN+U", "program": "dft", "energy_above_hull_meV_per_atom": 19, "magnetic_order": "antiferromagnetic"}, "notes_on_the_results": {"notes": ["The magnetic cell is twice as large as the crystal's primitive cell. That folds the bands, so the next band can be the same one, brought from another wavevector."], "on_the_method": {"known_error": "We have no test on magnets or on bands as narrow as its electrons' and holes', whose masses depend strongly on the functional and the U, and whose real carriers often hop as small polarons."}}, "run_times": {"this_property": ["r²SCAN+U single point with band energies, 5 runs (16 atoms, 200 k-points, spin-polarised): from 20 s (bands at 14 k-points) to 62 s (bands at 320 k-points) on 16 vCPUs (AMD EPYC), summing to 3.5 min.", "BoltzTraP2, band interpolation and Boltzmann transport (16 atoms, 12 bands, 409 irreducible k-points): 14 s on 4 vCPUs (AMD EPYC).", "Together these used 57 vCPU-minutes."]}}